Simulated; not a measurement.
{"formula": "Ni3Zn2B", "space_group": "C2/m", "property": "optical response and colour of a metal", "method": {"name": "r²SCAN", "program": "dft", "known_error": "In our tests on 21 metals, its reflectance near 633 nm missed the measured one by 4 percentage points in the median, but by 19 to 28 in copper, TiN and AuAl₂, and in an earlier test by 38 in VN."}, "notes": ["The spectrum is that of independent particles, without local fields or spin–orbit coupling. The free electrons' damping isn't calculated, but taken as 0.1 eV. The transitions between bands are smeared by 0.1 eV, and their lifetimes, which would smooth peaks and dips, are left out.", "A reflectance is a flat surface's at normal incidence, and the colour is that of its mirror reflection in daylight. They and ε are means over polarisations. The film is free-standing and has that mean ε, and the sunlight is AM1.5G. The sphere is far smaller than the wavelength, and a value for a range is a mean over photon energy.", "The lowest plasmon is taken as the first energy at which ε₁ rises through zero with an ε₂ under 2, or under 5 if that zero is sharp. The strongest peak of energy loss can lie far higher. Over 8 eV ε₁ often grazes zero, so the plasmon can be many eV wide, and another zero could have counted. Its energy hasn't been tested against measurement."], "structure": {"cell": {"a": 16.756, "b": 2.606, "c": 6.128, "beta": 111.31}, "sites": [["Ni", "4i", 0.0793, 0, 0.1092], ["Ni", "4i", 0.1164, 0, 0.5608], ["Ni", "4i", 0.2402, 0, 0.32], ["Zn", "4i", 0.3247, 0, 0.0576], ["Zn", "4i", 0.4877, 0, 0.2797], ["B", "4i", 0.3468, 0, 0.6413]], "relaxed_in": "r²SCAN", "starting_structure": "a calculated one from the Open Quantum Materials Database"}, "values": {"unscreened_plasma_energy_of_free_electrons_eV": 5.03, "least_unscreened_plasma_energy_over_polarisations_eV": 4.27, "polarisation_of_plasmon_and_onset": "in the direction in which the crystal conducts best", "lowest_plasmon_eV": 14.62, "interband_onset_eV": null, "reflectance_percent": {"450 nm": 46, "550 nm": 51, "633 nm": 58, "650 nm": 58}, "permittivity_at_633_nm": {"ε1": -5.8, "ε2": 15}, "interband_ε2": {"0.5 eV": 72, "0.75 eV": 32, "1 eV": 24, "1.25 eV": 24, "1.5 eV": 21, "2 eV": 14, "3 eV": 10, "5 eV": 8.4}, "plasmonic_quality_−ε1/ε2_at_633_nm": 0.38, "colour_CIELAB": {"L*": 77, "a*": 3, "b*": 6, "C*": 7}, "sunlight_absorbed_by_an_opaque_piece_percent": 39, "daylight_through_a_10_nm_film_percent": 33, "width_of_hyperbolic_range_eV": 0.0, "absorption_of_a_small_sphere_in_water_um2_per_um3": {"400 to 700 nm": 20, "700 to 1350 nm": 5.9}, "mean_interband_ε2_from_800_to_2500_nm": 30}, "ground_state": {"method": "r²SCAN", "program": "dft", "energy_above_hull_meV_per_atom": 0, "magnetic_order": "none"}, "notes_on_the_results": {"notes": ["The free electrons' plasma energy is 5.03 eV (5.7 at 6° from c, 5.0 along b and 4.3 nearly perpendicular to the bc plane). The plasmon is given for light polarised in the direction in which the crystal conducts best. That polarisation's ε₁ first rises through zero at 3.82 eV, but with an ε₂ of 8.4 that is too damped to count as a plasmon. The lowest zero that is sharp, or has little loss, is the plasmon at 14.62 eV.", "For light polarised in the direction in which the crystal conducts best, the ε₂ of the transitions between bands is already over 1 at 0.3 eV, the lowest energy that is looked at, so no onset is given. A clear window, in which it stays under 1 just above the plasmon, is looked for only where the plasmon lies under 5 eV.", "At 633 nm, by axis, ε is −8.6 + 17i at 24° from c, −6.4 + 16i at 46° from a and −2.5 + 13i along b. Depending on the polarisation, the reflectance runs from 51 to 62%, a contrast of 12 points by the unrounded values.", "The absorption of a small sphere of it in water has no strong, clear peak between 0.5 and 5 eV, but rises to 50 μm² per μm³ by 5 eV. The sphere's plasmon needs ε₁ near −3.5 and a small ε₂.", "From 2.16 eV to 4.12 eV, ε₁ is negative for one polarisation and positive for another, and that is the widest of several such stretches. But to count as hyperbolic it has to be larger in size than ε₂ in both, and no such range is 0.05 eV wide. Within that stretch it comes nearest at 3.06 eV, where ε is −2.2 + 9.2i at 8° from c and 2.3 + 9.8i along b."]}, "run_times": {"this_property": ["r²SCAN single point with independent-particle optics (12 atoms, 560 k-points, 157 bands, k·p interpolation between the k-points): 72 s on 16 vCPUs (AMD EPYC)."]}}